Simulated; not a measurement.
{"formula": "Ru2Ir3Zn", "space_group": "P4/mmm", "property": "relaxed structure and formation energy", "method": {"name": "r²SCAN", "program": "dft", "known_error": "On alloys and other crystals with few anions or none in our tests, it missed measured formation enthalpies by 0.05 eV per atom and volumes by 1.5% on average. Its competing phases and elements may have used any of our builds. Put on one zero, their energies agreed within 0.13 meV per atom in nine of ten, but about one magnetic run in fifty ended in another state."}, "notes": ["A learned potential took the relaxation's first steps, and DFT finished it. No distortion of lower symmetry was looked for, except any that an order of spins or orbitals brings, so the crystal may be unstable against one.", "The values with spin–orbit coupling rest on a further run, with no atom moved. All the others leave it out.", "The hull is built from a list of measured and predicted phases of these elements, in the same method. Most of those were relaxed by a learned potential and then loosely by DFT, which in a few left the potential's cell as it was.", "In our tests the cohesive energies of 22 transition metals missed by 0.4 eV per atom on average, and a compound carries its elements' errors in proportion.", "The states at the Fermi level are averaged over about 0.1 eV.", "A label such as Ir1 counts that element's sites, in the structure's order.", "The formation energy is relative to hcp Ru, fcc Ir and hcp Zn.", "Our list of phases has no other structure of this formula, so none was compared."], "values": {"formation_energy_eV_per_atom": -0.091, "energy_above_hull_meV_per_atom": 24, "cohesive_energy_eV_per_atom": 6.0, "band_gap_eV": 0.0, "states_at_fermi_level_per_eV_per_atom": 0.64, "unenhanced_sommerfeld_coefficient_mJ_per_K2_per_mol_of_atoms": 1.51, "density_g_per_cm3": 16.85, "volume_Å3_per_atom": 13.87, "magnetic_order": "none", "formation_energy_with_spin_orbit_eV_per_atom": -0.094, "band_gap_with_spin_orbit_eV": 0.0, "states_at_fermi_level_with_spin_orbit_per_eV_per_atom": 0.64, "dimensions_of_bonding": 3, "is_polar": false, "nearest_neighbours_Å": {"Ru–Ir": 2.63, "Ir–Ir": 2.71, "Zn–Zn": 2.71}, "neighbours": {"Ru": "8 Ir (4 at 2.63 and 4 at 2.72 Å) and 4 Ru at 2.71 Å [cuboctahedron]", "Ir1": "4 Ir at 2.71 Å and 8 Ru at 2.72 Å [cuboctahedron]", "Ir2": "4 Ru at 2.63 Å, 4 Ir at 2.71 Å and 4 Zn at 2.72 Å [cuboctahedron]", "Zn": "4 Zn at 2.71 Å and 8 Ir at 2.72 Å [cuboctahedron]"}, "shortest_distances_of_other_pairs_Å": {"Ru–Zn": 3.73}, "lowest_mixture_of_other_formulas": [{"formula": "RuIr", "space_group": "Pmma", "share_of_atoms": 0.667, "formation_energy_eV_per_atom": -0.052, "structure_is_from": "our own calculations"}, {"formula": "IrZn", "space_group": "C2/m", "share_of_atoms": 0.333, "formation_energy_eV_per_atom": -0.24, "structure_is_from": "OQMD"}], "energy_above_that_mixture_meV_per_atom": 24}, "structure": {"cell": {"a": 2.711, "c": 11.32}, "sites": [["Ru", "2g", 0, 0, 0.1704], ["Ir", "1c", 0.5, 0.5, 0], ["Ir", "2h", 0.5, 0.5, 0.3298], ["Zn", "1b", 0, 0, 0.5]], "relaxed_in": "r²SCAN", "before_relaxation": {"source": "a calculated one from the Alexandria database", "space_group": "P4/mmm", "cell": {"a": 2.734, "c": 11.453}, "sites": [["Ru", "2g", 0, 0, 0.1699], ["Ir", "1c", 0.5, 0.5, 0], ["Ir", "2h", 0.5, 0.5, 0.3291], ["Zn", "1b", 0, 0, 0.5]]}}, "notes_on_the_results": {"notes": ["No lower state came from starting with parallel or opposed spins."]}, "run_times": {"relaxation_and_ground_state": ["The learned potential PET-MAD, first guess at the structure, which DFT may not use (6 atoms): 12 s on 4 vCPUs (AMD EPYC).", "r²SCAN single point, 12 runs: from 6 s (6 atoms, 392 k-points, light settings) to 24 s (12 atoms, 200 k-points, spin-polarised, light settings) on 4 vCPUs (AMD EPYC), summing to 2.6 min.", "r²SCAN relaxation (6 atoms, 484 k-points, 5 steps): 13 s on 4 vCPUs (AMD EPYC).", "r²SCAN relaxation (6 atoms, 972 k-points, 3 steps): 7 s on 16 vCPUs (AMD EPYC).", "r²SCAN single point with band energies (6 atoms, 512 k-points, bands at 241 k-points): 17 s on 4 vCPUs (AMD EPYC).", "r²SCAN single point with density of states (6 atoms, 363 k-points, 2,904-point k-mesh for the density of states): 15 s on 4 vCPUs (AMD EPYC).", "r²SCAN+SOC single point with density of states (6 atoms, 363 k-points, 2,904-point k-mesh for the density of states): 22 s on 16 vCPUs (AMD EPYC).", "Together these used 22 vCPU-minutes."]}}